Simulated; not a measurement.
{"formula": "MoSI", "space_group": "F-43m", "property": "band gap", "method": {"name": "HSE06, without phonons or spin–orbit coupling, but for the values that name the coupling", "program": "dft", "known_error": "We have no test on such crystals, and in our tests on other compounds of early transition metals HSE06 was usually wider than the measured gap, mostly an edge of absorption, by 0.4 to 1.0 eV."}, "notes": ["The change that spin–orbit coupling makes to the gap is from HSE06 made self-consistent with it."], "structure": {"cell": {"a": 10.471}, "sites": [["Mo", "16e", 0.0939, 0.0939, 0.0939], ["S", "16e", 0.8738, 0.8738, 0.8738], ["I", "16e", 0.3736, 0.3736, 0.3736]], "relaxed_in": "r²SCAN", "starting_structure": "a calculated one from the Materials Project"}, "values": {"band_gap_eV": 1.71, "gap_type": "indirect", "valence_top_at": "Γ", "conduction_bottom_at": "X", "least_direct_gap_eV": 1.89, "least_direct_gap_at": "X", "band_gap_with_spin_orbit_eV": 1.66, "least_direct_gap_with_spin_orbit_eV": 1.83}, "ground_state": {"method": "r²SCAN", "program": "dft", "energy_above_hull_meV_per_atom": 0, "band_gap_eV": 1.08, "band_gap_with_spin_orbit_eV": 1.06, "magnetic_order": "none"}, "run_times": {"this_property": ["HSE06 single point, 2 runs (12 atoms): 6 s (16 k-points) and 37 s (4×4×4 k-mesh) on 16 vCPUs (Intel Xeon).", "HSE06+SOC single point (12 atoms, 16 k-points): 78 s on 16 vCPUs (Intel Xeon).", "Together these used 32 vCPU-minutes."]}}